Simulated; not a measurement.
{"formula": "C10H12N6O4S2", "space_group": "P-1", "property": "band gap", "method": {"name": "HSE06, without phonons or spin–orbit coupling, but for the values that name the coupling", "program": "dft", "known_error": "In our tests on crystals of molecules or rare-gas atoms, HSE06's gap was 2 to 4.6 eV narrower than our G₀W₀'s and 3.8 narrower than one measured band gap, though 0.3 above one edge of absorption."}, "notes": ["HSE06's band edges were sought on its k-mesh, at points where the ground state's bands lie at or near their edges, and where its own levels pointed to a narrower gap. So a place that symmetry doesn't fix is usually taken from those bands, and is only rough.", "Coordinates of k are in the reciprocal axes of the conventional cell."], "values": {"band_gap_eV": 4.43, "gap_type": "indirect, but nearly direct", "valence_top_at": "zone-boundary point k = (0.5, 0, 0.5)", "conduction_bottom_at": "zone-boundary point k = (0.5, 0.5, 0.5)", "least_direct_gap_eV": 4.44, "least_direct_gap_at": "near k = (0.5, 0.12, 0.29)", "band_gap_with_spin_orbit_eV": 4.43}, "structure": {"cell": {"a": 5.069, "b": 10.7, "c": 13.437, "alpha": 70.3, "beta": 87.66, "gamma": 83.18}, "sites": [["C", "2i", 0.0118, 0.2285, 0.2075], ["C", "2i", 0.0946, 0.0933, 0.2551], ["C", "2i", 0.0986, 0.5685, 0.3045], ["C", "2i", 0.2321, 0.3741, 0.586], ["C", "2i", 0.3119, 0.0364, 0.213], ["C", "2i", 0.3244, 0.9335, 0.9265], ["C", "2i", 0.3751, 0.8384, 0.5468], ["C", "2i", 0.3407, 0.251, 0.083], ["C", "2i", 0.4395, 0.1163, 0.1247], ["C", "2i", 0.4149, 0.199, 0.5224], ["H", "2i", 0.0105, 0.9662, 0.6768], ["H", "2i", 0.156, 0.7224, 0.7621], ["H", "2i", 0.1081, 0.0979, 0.9409], ["H", "2i", 0.1424, 0.4903, 0.0981], ["H", "2i", 0.1632, 0.6688, 0.0535], ["H", "2i", 0.2334, 0.765, 0.5743], ["H", "2i", 0.2733, 0.9367, 0.5045], ["H", "2i", 0.3829, 0.9315, 0.2498], ["H", "2i", 0.3931, 0.1316, 0.8631], ["H", "2i", 0.4717, 0.8467, 0.6152], ["H", "2i", 0.4351, 0.3163, 0.0144], ["H", "2i", 0.451, 0.6121, 0.5159], ["O", "2i", 0.1834, 0.8536, 0.9884], ["O", "2i", 0.2515, 0.1257, 0.5725], ["O", "2i", 0.4925, 0.6716, 0.1978], ["O", "2i", 0.4831, 0.4236, 0.2533], ["N", "2i", 0.0323, 0.5314, 0.6458], ["N", "2i", 0.132, 0.3064, 0.1226], ["N", "2i", 0.2235, 0.4989, 0.5829], ["N", "2i", 0.2158, 0.5739, 0.1035], ["N", "2i", 0.2686, 0.0651, 0.9038], ["N", "2i", 0.4133, 0.3243, 0.5281], ["S", "2i", -0.0014, 0.2853, 0.6682], ["S", "2i", 0.3524, 0.5568, 0.2122]], "relaxed_in": "r²SCAN+rVV10", "starting_structure": "a measured one from the Crystallography Open Database"}, "ground_state": {"method": "r²SCAN+rVV10", "program": "dft", "energy_above_hull_meV_per_atom": 220, "band_gap_eV": 3.55, "magnetic_order": "none"}, "notes_on_the_results": {"notes": ["Spin–orbit coupling doesn't change the gap in r²SCAN on this structure, and so is taken not to change HSE06's.", "The remaining notes are on the crystal's structure and ground state.", "Its volume ends 8% smaller than in the measured structure from which it began. The calculation leaves out thermal and zero-point expansion."]}, "run_times": {"this_property": ["HSE06 single point with band energies (68 atoms, 12 k-points, bands at 8 k-points): 56 s on 32 vCPUs (Intel Xeon).", "r²SCAN single point, 2 runs (68 atoms): 6 s (16 k-points) and 27 s (72 k-points) on 16 vCPUs.", "r²SCAN single point with band energies, 3 runs (68 atoms, 16 k-points): from 23 s (bands at 17 k-points) to 44 s (bands at 70 k-points) on 16 vCPUs (Intel Xeon), summing to 1.7 min.", "r²SCAN+SOC single point with band energies (68 atoms, 16 k-points, with a search for the band edges over many further k-points): 87 s on 16 vCPUs (AMD EPYC).", "Together these used 90 vCPU-minutes.", "Of these, the runs added for a study of the band edges with spin–orbit coupling (methods run: r²SCAN, r²SCAN+SOC) used 60 vCPU-minutes.", "A calculation may also rest on runs that weren't added for it."]}}